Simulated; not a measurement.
{"formula": "AgGaTeSe", "space_group": "Cc", "property": "point defect", "of": {"defect": "Sr on Ag's site"}, "method": {"name": "HSE06 supercell at one k-point, with the atoms held where r²SCAN+rVV10 left them after a search in PBEsol, and corrected for its size", "program": "VASP 6.6.1, with our DFT code for the band gap and the permittivities, and pydefect 0.10.1 for the correction", "known_error": "Twenty donors' levels were 0.13 eV from measured ones on average, but the eight deeper than 0.1 eV were 0.3 off and the worst 1.2."}, "notes": ["Charges from +1 to −1 were calculated, in a supercell of 48 atoms whose images lie 11.2 Å apart. There, at one mean-value k-point, away from Γ, VASP relaxed 13 defect structures with PBEsol, and then, with r²SCAN+rVV10, the best at each charge that the defect held. A relaxation stops, often at its first step in the second functional, once it is predicted to gain under 4 meV more in the first or 8 meV in the second, and that gain is counted. One that runs out of steps may have up to 50 meV left. The size correction (after Kumagai and Oba) uses a static permittivity of 11.2 to 11.7 by axis.", "Only the nearest neighbours are listed, so longer bonds may be left out.", "A shallow level's depth isn't the hybrid's own, since the model takes its mass and permittivity from the study in r²SCAN.", "The remaining notes are on the crystal's structure and ground state.", "r²SCAN+rVV10 puts Cu's and Ag's filled d levels too high, so such a compound's gap is typically 0.6 to 1.1 eV too narrow, and can close."], "caution": "Some of these results are doubtful; see the notes after them.", "values": {"host_band_gap_eV": 1.29, "stable_charges": [1, 0], "transition_levels": [{"charges": "+1/0", "above_valence_band_eV": 1.28, "below_conduction_band_eV": 0.01, "kind": "shallow donor"}]}, "structure": {"cell": {"a": 8.706, "b": 8.704, "c": 7.113, "beta": 126.12}, "sites": [["Ag", "4a", 0, 0.135, 0], ["Ga", "4a", 0.0229, 0.3848, 0.4991], ["Te", "4a", 0.152, 0.1351, 0.7505], ["Se", "4a", 0.1268, 0.3899, 0.2485]], "relaxed_in": "r²SCAN+rVV10", "starting_structure": "a calculated one from the Open Quantum Materials Database"}, "ground_state": {"method": "r²SCAN+rVV10", "program": "our DFT code", "energy_above_hull_meV_per_atom": 12, "magnetic_order": "none"}, "notes_on_the_results": {"notes": ["VASP then ran HSE06 on four of the defect's structures and on the perfect cell, with the atoms held. Those are the states that were stable in r²SCAN or might become so, and the hybrid hasn't tested any other charge. The valence-band top is the perfect cell's highest level, moved by r²SCAN's step from its k-point to the true top, and the gap of 1.3 eV is HSE06's by our DFT code. These values leave out spin–orbit coupling, which narrows the ground state's gap by 0.09 eV.", "As the Fermi level rises through the gap, the defect's charge goes from +1 to 0. (+1/0) is shallow: no deeper state of its electron was found, and a hydrogen-like model with a calculated band mass of 0.11 free-electron masses binds it by roughly 0.011 eV. No negative state was found to be stable in the gap (though the crossing (+1/−1) lies only 0.18 eV inside the conduction band).", "Counting from the valence-band top, the study from r²SCAN+rVV10's energies, in the same gap, has (+1/0) shallow, about 0.011 eV from the conduction-band bottom by a hydrogen-like model.", "At a charge of +1, it has 2 Se at 2.90 Å, 2 Te at 3.08 to 3.33 Å and 1 Ga at 3.49 Å, where Ag had 2 Se at 2.64 Å and 2 Te at 2.77 Å, and lies 0.8 Å off the site.", "These further numbers aren't settled. Another state at a charge of 0 isn't counted, since a carrier has a wide orbital, which in so small a cell gains too much by exchange with itself. If it is counted, then by HSE06's own states, at +1, 0 and −1, (+1/0) lies 0.49 eV inside the conduction band. The energy of so spread an electron depends on the cell. At its one k-point, the perfect crystal's lowest empty level lies 0.97 eV above the conduction-band bottom, and the electron gains up to 0.10 eV by exchange with itself."]}, "run_times": {"this_property": ["Our DFT code, r²SCAN single point, 2 runs (8 atoms): 15 s (48 k-points) and 31 s (180 k-points) on 4 vCPUs (AMD EPYC).", "Our DFT code, r²SCAN single point with band energies (8 atoms, 5×5×5 k-mesh, bands at 171 k-points): 18 s on 16 vCPUs (AMD EPYC).", "Our DFT code, r²SCAN single point with band energies, 2 runs (8 atoms): 15 s (80 k-points, bands at 4 k-points) and 20 s (5×5×5 k-mesh, bands at 5 k-points) on 4 vCPUs (AMD EPYC).", "Our DFT code, HSE06 single point with band energies (8 atoms, 75 k-points, bands at 1 k-point): 1.8 min on 16 vCPUs (AMD EPYC).", "Our DFT code, HSE06 single point (8 atoms, 75 k-points): 94 s on 16 vCPUs (AMD EPYC).", "Our DFT code, r²SCAN DFPT Γ-point phonons, permittivity and Born charges with their ground state (8 atoms, 5×5×5 k-mesh, 294-point k-mesh for the density and further k-points of its own for the field's response): 3.2 min on 16 vCPUs (AMD EPYC).", "pydefect, finite-size charge corrections, 17 runs: 2 to 3 s each on 4 vCPUs, summing to 37 s.", "Its runs, timed or not, include those on the perfect crystal, and the semilocal search for the defect's structures."]}}